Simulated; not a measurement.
{"material": "amorphous Zr₅₃Ba₄₇ oxynitride with 30% N", "nominal_atomic_percent": {"Ba": 20.17, "N": 17.13, "O": 39.96, "Zr": 22.74}, "how_its_cells_were_made": "The learned potential PET-MAD-S 1.6 cooled 6 melts of about 102 atoms (starting temperature 4100 to 4400 K) at 90 to 98 K/ps, with its pressure corrected to DFT's, to 45% of their starting temperature, and then to 300 K in a few ps. VASP, in r²SCAN+rVV10 without spin, then relaxed each glass's atoms and volume at 0 K. Springs kept the hot anions from pairing. So fast a quench leaves more disorder than a real glass has, and the composition may really crystallise or unmix.", "cell": "Number 3 of 6. One cell's values scatter about the glass's.", "atoms_in_the_cell": {"Ba": 21, "N": 18, "O": 40, "Zr": 23}, "structure": {"method": "A learned potential's quench, last relaxed in r²SCAN+rVV10 by our DFT code.", "cubic_cell_side_angstrom": 12.211, "positions_angstrom": {"Ba": [[8.35, 2.34, 8.56], [1.56, 6.16, 6.79], [1.7, 9.58, 5.08], [4.68, 0.95, 2.04], [4.87, 6.33, 3.57], [8.86, 7.73, 1.62], [10.25, 4.29, 11.58], [5.68, 4.91, 7.41], [5.58, 11.31, 9.83], [1.49, 7.57, 1.46], [4.36, 0.04, 5.96], [1.02, 0.41, 2.95], [7.43, 1.09, 4.53], [2.55, 10.77, 0.09], [7.4, 7.57, 9.94], [0.13, 4.34, 2.65], [8.73, 5.04, 4.8], [11.33, 1.97, 5.49], [3.39, 2.17, 9.82], [9.91, 11.45, 10.61], [11.94, 8.27, 9.68]], "N": [[3.76, 8.33, 11.67], [6.53, 8.59, 2.77], [0.98, 3.11, 10.3], [6.13, 3.44, 10.1], [10.71, 3.3, 7.65], [8.15, 10.68, 4.79], [3.18, 4.72, 11.37], [3.41, 11.55, 3.61], [5.21, 9.75, 5.28], [5.29, 10.67, 1.28], [9.75, 10.26, 8.14], [2.99, 4.49, 2.73], [10.76, 1.65, 10.48], [10.92, 9.29, 5.75], [8.22, 2.92, 0.64], [10.83, 6.42, 6.33], [5.37, 3.61, 0.64], [0.21, 0.49, 7.91]], "O": [[0.79, 10.02, 7.67], [9.67, 0.07, 6.16], [9.35, 2.52, 3.61], [12.02, 11.62, 5.06], [1.41, 2.62, 4.51], [11.63, 5.56, 9.53], [1.57, 0.33, 10.57], [8.27, 4.79, 7.63], [11.98, 11.91, 0.26], [7.49, 9.02, 7.03], [10.47, 12.07, 2.7], [8.82, 7.64, 4.96], [2.27, 9.78, 9.88], [7.49, 0.13, 11.38], [3.5, 4.69, 5.92], [3.24, 8.0, 7.07], [5.01, 6.34, 9.4], [6.91, 9.26, 11.79], [0.9, 10.07, 2.17], [6.02, 6.98, 5.86], [1.91, 6.74, 9.5], [0.86, 7.27, 4.29], [5.18, 9.04, 8.86], [3.48, 12.19, 8.31], [4.86, 2.2, 4.53], [3.72, 8.37, 2.39], [8.43, 5.84, 12.15], [10.59, 9.16, 3.02], [0.43, 5.36, 0.25], [4.81, 1.01, 11.54], [11.27, 2.4, 1.17], [9.21, 10.37, 0.76], [11.65, 8.88, 12.16], [10.51, 6.08, 3.14], [2.1, 1.99, 0.85], [7.59, 0.47, 2.08], [5.85, 6.38, 0.33], [9.58, 7.27, 8.7], [7.17, 5.31, 2.93], [6.9, 0.2, 7.54]], "Zr": [[0.27, 1.57, 11.8], [5.36, 8.47, 0.67], [9.42, 1.67, 1.85], [3.47, 8.09, 9.72], [1.73, 11.48, 8.84], [11.39, 11.06, 7.04], [8.19, 11.02, 6.93], [9.52, 8.27, 6.92], [3.29, 3.66, 0.91], [7.16, 8.84, 4.66], [6.46, 2.18, 11.67], [7.2, 4.72, 1.1], [7.31, 11.07, 0.78], [10.18, 10.76, 4.28], [1.2, 5.12, 10.66], [5.13, 8.48, 6.87], [11.89, 2.22, 8.92], [5.1, 5.12, 11.04], [4.62, 9.97, 3.18], [11.11, 7.5, 4.45], [3.22, 3.4, 4.47], [10.26, 5.34, 7.95], [11.31, 10.27, 1.3]]}}, "density": {"method": "The volume that VASP's r²SCAN+rVV10 gave after the learned potential's quench.", "known_error": "It was 4% from the measured density (root mean square) in 45 oxide glasses and dense films.", "g_per_cm3": 5.36}, "thermal_conductivity": {"method": "Calculated by the harmonic theory of Allen and Feldman, in r²SCAN+rVV10 without spin, by our plane-wave PAW DFT code. That relaxed the cell's atoms again at its volume, to 0.003 eV/Å, and found its force constants by perturbation theory, at 500 eV and Γ. They were interpolated to 4×4×4 wavevectors, with the long-ranged forces of the Born charges. A mode's diffusivity sums its couplings to the others by the heat flux, and we gave that sum's delta function a Gaussian's standard deviation of 0.82 meV, which is four spacings of the lower half of the modes. The modes have Bose–Einstein statistics, and the structure is frozen at every temperature. Anharmonicity, the long free paths of sound waves, any electrons' heat and a film's interfaces are left out.", "known_error": "It usually reads low, and it failed its check on films. For about 55 bulk oxide glasses at room temperature, it gave a median 0.8 of the measured value, and 0.65 to 1.1 for eight in ten. About a quarter of those were measured as diffusivities, which we multiplied by our own heat capacities. For 19 oxide and nitride films the median was 0.8 too, but that range was 0.5 to 1.6, and it predicted the changes between one laboratory's films no better than assuming none. In–Zn and In–Ga–Zn oxides read 0.45 to 0.75, and no oxide of Hf or Zr could be checked. Other temperatures are nearly unchecked, and the cold values can be much lower still, as Si₃N₄'s was at 100 K.", "at_300_k_w_per_m_k": 0.583, "along_x_y_and_z_at_300_k_w_per_m_k": [0.594, 0.577, 0.578], "by_temperature_w_per_m_k": {"100 K": 0.335, "150 K": 0.433, "200 K": 0.502, "250 K": 0.55, "300 K": 0.583, "400 K": 0.624, "500 K": 0.646, "600 K": 0.659}}, "dielectric_response": {"method": "Perturbation theory in r²SCAN+rVV10 by our DFT code, on a shifted 2×2×2 mesh, with the ions' part from the harmonic modes at Γ. One soft mode can dominate that part in a cell.", "known_error": "These weren't themselves checked against measurements. In 356 oxide cells both constants were a median 2% above those of a method in VASP, whose static constant erred by about 25% against measured oxides. That one was 1.6 to 1.8 times too high for five of nine films with much La or Zr, and only 0.4 to 0.6 of the four highest measured constants, those of Nb₂O₅, SrTa₂O₆, LaLuO₃ and a bismuth borate.", "electronic_dielectric_constant": 4.63, "static_dielectric_constant": 20.3, "mean_born_charges_e": {"Ba": 2.73, "N": -3.08, "O": -2.55, "Zr": 4.35}}, "run_times": ["r²SCAN+rVV10 relaxation, perturbation theory with a field and Allen–Feldman sums in our DFT code (102 atoms): 730 s on 16 vCPUs (AMD EPYC)."]}